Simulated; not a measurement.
{"formula": "Rb2Y2NpSe6", "space_group": "C2/m", "property": "relaxed structure and formation energy", "method": {"name": "r²SCAN+rVV10", "program": "dft", "known_error": "On compounds of Pa to Cm in our tests, with or without rVV10, it missed over 50 measured formation enthalpies by 0.07 to 0.08 eV per atom and 147 volumes by 2.2% on average."}, "notes": ["A learned potential took the relaxation's first steps, and DFT finished it. No distortion of lower symmetry was looked for, except any that an order of spins or orbitals brings, so the crystal may be unstable against one.", "The values with spin–orbit coupling rest on a further run, with no atom moved and the spins started along c. All the others leave it out. With Pa to Cm we haven't tested the coupling's effect on the formation energy against measurement, and it can differ much between functionals and between programs.", "The hull is built from a list of measured and predicted phases of these elements, in the same method. Most of those were relaxed by a learned potential and then loosely by DFT, which in a few left the potential's cell as it was.", "In our tests the cohesive energies of 22 transition metals missed by 0.4 eV per atom on average, and a compound carries its elements' errors in proportion.", "In our tests the cohesive energies of Th to Cm missed by up to 1 eV per atom.", "A label such as Se1 counts that element's sites, in the structure's order.", "The formation energy is relative to bcc Rb, hcp Y (ferromagnetic in r²SCAN+rVV10, unlike the real metal; the moments lower that metal by about 40 meV per Y atom), α-Np and trigonal Se.", "Our list of phases has no other structure of this formula, so none was compared.", "A partly filled 5f shell has several states in r²SCAN, and a calculation can end in one that is up to 0.1 eV per atom above the lowest, with another gap and another ranking of the magnetic orders.", "The moments on neptunium are the spins alone, without the orbital moment, which opposes the spin and is usually as large or larger. The real moments on neptunium, and their order, may be quite different, or they may vanish.", "Neptunium has no stable isotope, so this crystal is radioactive.", "With spin–orbit coupling a gap in r²SCAN+rVV10 is usually too narrow, so it needn't be nearer the real one than the gap without.", "r²SCAN+rVV10 can choose the wrong magnetic order, or give one to a crystal that really has none."], "caution": "Some of these results are doubtful; see the notes after them.", "values": {"formation_energy_eV_per_atom": -1.923, "energy_above_hull_meV_per_atom": 11, "cohesive_energy_eV_per_atom": 4.78, "band_gap_eV": 1.47, "gap_is_direct": true, "least_direct_gap_eV": 1.47, "density_g_per_cm3": 4.9, "volume_Å3_per_atom": 32.68, "magnetic_order": "antiferromagnetic", "kind_of_order_is_decided_in_this_method": true, "net_moment_μB_per_formula_unit": 0.0, "formation_energy_with_spin_orbit_eV_per_atom": -1.919, "band_gap_with_spin_orbit_eV": 1.29, "dimensions_of_bonding": 3, "is_polar": false, "nearest_neighbours_Å": {"Np–Se": 2.83, "Y–Se": 2.87, "Rb–Se": 3.43}, "neighbours": {"Rb": "6 Se (4 at 3.43 and 2 at 3.44 Å)", "Y": "6 Se at 2.87 Å [YSe₆ octahedron, angles 86 to 93°]", "Np": "6 Se at 2.83 Å [NpSe₆ octahedron]", "Se1": "1 Np at 2.83 Å, 2 Y at 2.87 Å and 2 Rb at 3.43 Å", "Se2": "1 Np at 2.83 Å, 2 Y at 2.87 Å and 2 Rb at 3.43 and 3.44 Å"}, "lowest_mixture_of_other_formulas": [{"formula": "RbYSe2", "space_group": "R-3m", "share_of_atoms": 0.727, "formation_energy_eV_per_atom": -2.043, "structure_is_by_analogy": true}, {"formula": "NpSe2", "space_group": "Pbcm", "share_of_atoms": 0.273, "formation_energy_eV_per_atom": -1.643, "structure_is_by_analogy": true}], "energy_above_that_mixture_meV_per_atom": 11}, "structure": {"cell": {"a": 7.185, "b": 12.439, "c": 8.402, "beta": 106.81}, "sites": [["Rb", "4g", 0, 0.1686, 0], ["Y", "4h", 0, 0.3334, 0.5], ["Np", "2c", 0, 0, 0.5], ["Se", "4i", 0.2638, 0, 0.306], ["Se", "8j", 0.2305, 0.1645, 0.6943]], "relaxed_in": "r²SCAN+rVV10", "before_relaxation": {"source": "a calculated one from the Alexandria database", "space_group": "C2/m", "cell": {"a": 7.249, "b": 12.538, "c": 8.559, "beta": 106.72}, "sites": [["Rb", "4g", 0, 0.1686, 0], ["Y", "4h", 0, 0.3333, 0.5], ["Np", "2c", 0, 0, 0.5], ["Se", "4i", 0.2631, 0, 0.3091], ["Se", "8j", 0.229, 0.1644, 0.6914]]}}, "notes_on_the_results": {"notes": ["Through its 6 Se, Y shares edges with 3 Y and 3 Np. Through its 6 Se, Np shares edges with 6 Y. That count leaves out Rb.", "The relaxed crystal is itself among the listed phases, one from Alexandria.", "The spins lie 7.2 Å or more apart and hardly couple, so they would be paramagnetic at all but the lowest temperatures.", "Its gap is called direct or indirect in the zone of the magnetic cell, which is twice as large as the crystal's primitive cell and folds its bands. r²SCAN puts the filled 5f levels of neptunium too high and the empty ones too low, so the real gap may be much wider than r²SCAN's.", "Its band edges weren't searched for again with spin–orbit coupling, so its gap with that may be too wide."]}, "run_times": {"relaxation_and_ground_state": ["The learned potential PET-OMat, first guess at the structure, which DFT may not use (11 atoms): 7 s on 4 vCPUs (Intel Xeon).", "r²SCAN+rVV10 single point, 6 runs (11 atoms, spin-polarised): from 81 s (30 k-points, light settings) to 98 s (36 k-points, light settings) on 4 vCPUs (Intel Xeon), summing to 9.2 min.", "r²SCAN+rVV10 single point, 8 runs (spin-polarised): from 60 s (11 atoms, 128 k-points) to 3.1 min (22 atoms, 64 k-points) on 16 vCPUs (Intel Xeon), summing to 15 min.", "r²SCAN+rVV10 relaxation (11 atoms, 24 k-points, spin-polarised, 6 steps): 97 s on 16 vCPUs (Intel Xeon).", "r²SCAN+rVV10 single point with band energies, 3 runs (22 atoms, spin-polarised): from 1.9 min (12 k-points, bands at 11 k-points) to 7.2 min (64 k-points, bands at 34 k-points) on 16 vCPUs (Intel Xeon), summing to 15 min.", "r²SCAN+rVV10+SOC single point with band energies (22 atoms, 12 k-points, bands at 11 k-points): 8.9 min on 16 vCPUs (Intel Xeon).", "Together these used 11 vCPU-hours."]}}